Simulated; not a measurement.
{"property": "energy of a planar fault", "host": "RuAl", "host_structure": "B2", "fault": "antiphase boundary on (1 1 2), with a shift of 1/2[1 1 -1]", "series": ["The antiphase boundary on (1 1 2), with a shift of 1/2[1 1 -1] in B2 crystals", "Planar faults in B2 RuAl"], "definition": "The energy is the excess over the perfect crystal, for each unit of the fault's area. As it relaxed, its two sides moved 0.5 Å sideways from the ideal structure's.", "method": "r²SCAN, with plane waves and PAW, in a periodic cell of 40 atoms with no vacuum, and one fault in its 24 Å. The learned potential PET-MAD relaxed 4 shaken starts, and 4 in cells doubled in the plane. r²SCAN relaxed the ideal structure, the potential's lowest and a shake of the best, with the atoms and the cell's third vector free. No atom was added or removed. The plane waves faded out smoothly about a cutoff of 450 eV, with Gaussian smearing of 0.2 eV, and energies are taken to zero width. It was relaxed on 10×8×2 k-points, and its energy is on 19×16×4. The DFT code's search for lower electronic states ran on each final structure, on the coarser mesh, and included magnetic ones. PBEsol, RPBE and LDA repeated it as single points on r²SCAN's structures, at 360, 360 and 360 eV. The structures were scaled by 0.998 for PBEsol, 1.013 for RPBE and 0.990 for LDA, which brings the pure host to that functional's own volume. There is no spin–orbit coupling, and no vibration or temperature. Neighbours are listed out to 3.15 Å, or to 1.22 times the nearest one's distance if that is more.", "known_errors": "This method missed its check against measurements. On 15 faults in eight ordered metals the median error was 41% (57 mJ/m²), 13 were too high, seven of them twofold or more, and only 52 of 75 pairs were in the right order. Cells half as long again moved 14 faults' energies by 1.2 mJ/m² (0.5%) on average, and at most by 9 (2.5%). A search with about three times the starts changed none of 19 boundaries drawn at random. A metal's expansion is an estimate, corrected by the finer mesh's stress and a guessed stiffness, and can differ by 0.05 Å from its relaxed structure's.", "fault_energy_mJ_per_m2": {"r2SCAN": 942, "PBEsol": 925, "RPBE": 863, "LDA": 970}, "agreement": "The methods agree on the sign. They span 107, or 12% of their mean size.", "at_the_fault_r2SCAN": {"energy_for_each_cell_of_the_plane_meV": 1281.2, "area_of_that_cell_ang2": 21.8, "on_the_coarser_mesh_mJ_per_m2": 943, "expansion_along_the_normal_ang": 0.1, "nearest_inequivalent_atoms": [{"element": "Al", "height_ang": -3.09, "neighbours_ang": "1 Ru at 2.551, 2 Ru at 2.568, 1 Ru at 2.580, 1 Ru at 2.589, 1 Ru at 2.643, 2 Ru at 2.648, 1 Al at 2.940, 1 Al at 2.945, 2 Al at 2.952, 2 Al at 3.023", "bader_charge_e": 2.1}, {"element": "Ru", "height_ang": -3.02, "neighbours_ang": "1 Al at 2.486, 2 Al at 2.516, 1 Al at 2.580, 3 Al at 2.590, 1 Al at 2.602, 1 Ru at 2.975, 2 Ru at 2.997, 1 Ru at 3.002, 2 Ru at 3.076", "bader_charge_e": -2.39}, {"element": "Al", "height_ang": -1.89, "neighbours_ang": "2 Ru at 2.516, 1 Ru at 2.557, 1 Ru at 2.589, 1 Ru at 2.594, 2 Ru at 2.650, 1 Al at 2.876, 1 Ru at 2.903, 2 Al at 2.937, 1 Al at 2.968, 2 Al at 3.023", "bader_charge_e": 2.05}, {"element": "Ru", "height_ang": -1.69, "neighbours_ang": "2 Al at 2.511, 1 Al at 2.589, 1 Al at 2.594, 2 Al at 2.648, 1 Ru at 2.697, 1 Al at 2.722, 1 Al at 2.814, 2 Ru at 2.894, 1 Ru at 3.060, 2 Ru at 3.076", "bader_charge_e": -2.3}, {"element": "Al", "height_ang": -0.69, "neighbours_ang": "1 Ru at 2.486, 2 Ru at 2.511, 1 Ru at 2.580, 1 Ru at 2.591, 2 Al at 2.611, 1 Ru at 2.814, 3 Al at 2.938, 1 Al at 2.968", "bader_charge_e": 1.97}, {"element": "Ru", "height_ang": -0.59, "neighbours_ang": "2 Ru at 2.499, 1 Al at 2.580, 1 Al at 2.591, 1 Al at 2.643, 2 Al at 2.650, 1 Ru at 2.697, 2 Ru at 2.894, 1 Al at 2.903, 1 Ru at 2.975", "bader_charge_e": -1.26}, {"element": "Ru", "height_ang": 0.69, "neighbours_ang": "2 Ru at 2.499, 1 Al at 2.580, 1 Al at 2.591, 1 Al at 2.643, 2 Al at 2.650, 1 Ru at 2.697, 2 Ru at 2.894, 1 Al at 2.903, 1 Ru at 2.975", "bader_charge_e": -1.26}, {"element": "Al", "height_ang": 0.79, "neighbours_ang": "1 Ru at 2.486, 2 Ru at 2.511, 1 Ru at 2.580, 1 Ru at 2.591, 2 Al at 2.611, 1 Ru at 2.814, 3 Al at 2.938, 1 Al at 2.968", "bader_charge_e": 1.97}, {"element": "Ru", "height_ang": 1.79, "neighbours_ang": "2 Al at 2.511, 1 Al at 2.589, 1 Al at 2.594, 2 Al at 2.648, 1 Ru at 2.697, 1 Al at 2.722, 1 Al at 2.814, 2 Ru at 2.894, 1 Ru at 3.060, 2 Ru at 3.076", "bader_charge_e": -2.3}, {"element": "Al", "height_ang": 2.0, "neighbours_ang": "2 Ru at 2.516, 1 Ru at 2.557, 1 Ru at 2.589, 1 Ru at 2.594, 2 Ru at 2.650, 1 Al at 2.876, 1 Ru at 2.903, 2 Al at 2.937, 1 Al at 2.968, 2 Al at 3.023", "bader_charge_e": 2.05}]}, "starts_on_the_coarser_mesh_r2SCAN": [{"start": "the ideal structure", "atoms": 40, "energy_mJ_per_m2": 943, "sideways_move_from_the_ideal_ang": 0.48, "ended": "as the one given"}, {"start": "the potential's lowest", "atoms": 40, "energy_mJ_per_m2": 943, "sideways_move_from_the_ideal_ang": 0.48}, {"start": "a shake of the best", "atoms": 40, "energy_mJ_per_m2": 943, "sideways_move_from_the_ideal_ang": 0.47}], "perfect_crystal_r2SCAN": {"space_group": "Pm-3m (221)", "unstrained_cell_to_which_the_indices_refer": {"a_ang": 2.983, "b_ang": 2.983, "c_ang": 2.983, "alpha": 90.0, "beta": 90.0, "gamma": 90.0}, "bulk_modulus_at_fixed_shape_and_sites_GPa": 220, "atoms": [{"element": "Ru", "neighbours_ang": "8 Al at 2.584, 6 Ru at 2.983", "bader_charge_e": -2.12}, {"element": "Al", "neighbours_ang": "8 Ru at 2.584, 6 Al at 2.983", "bader_charge_e": 2.12}]}, "structure_r2SCAN": {"space_group": "P2_1/m (11)", "cell_ang": [[4.219, 0.0, 0.0], [0.0, 5.167, 0.0], [0.0, -1.344, 24.459]], "atoms_ang": ["Ru 2.109 3.685 0.576", "Al 2.109 1.102 0.573", "Ru 0.000 1.963 1.793", "Al 0.000 4.547 1.790", "Ru 2.109 0.240 3.009", "Al 2.109 2.824 3.012", "Ru 0.000 3.686 4.226", "Al 0.000 1.104 4.228", "Ru 2.109 1.970 5.448", "Al 2.109 4.554 5.446", "Ru 0.000 0.254 6.659", "Al 0.000 2.831 6.670", "Ru 2.109 3.690 7.874", "Al 2.109 1.095 7.897", "Ru 0.000 1.966 9.124", "Al 0.000 4.554 9.058", "Ru 2.109 0.166 10.456", "Al 2.109 2.748 10.251", "Ru 0.000 3.683 11.554", "Al 0.000 1.094 11.452", "Ru 2.109 4.067 12.837", "Al 2.109 1.490 12.939", "Ru 0.000 2.417 13.935", "Al 0.000 -0.164 14.139", "Ru 2.109 0.617 15.267", "Al 2.109 3.196 15.333", "Ru 0.000 4.060 16.516", "Al 0.000 1.488 16.494", "Ru 2.109 2.330 17.732", "Al 2.109 -0.248 17.721", "Ru 0.000 0.614 18.943", "Al 0.000 3.197 18.945", "Ru 2.109 4.064 20.165", "Al 2.109 1.479 20.163", "Ru 0.000 2.343 21.382", "Al 0.000 -0.240 21.379", "Ru 2.109 0.620 22.598", "Al 2.109 3.203 22.600", "Ru 0.000 4.065 23.815", "Al 0.000 1.481 23.817"]}, "run_times": ["r²SCAN relaxation of the perfect crystal, in the DFT code (2 atoms): 15 s on 8 vCPUs (AMD EPYC).", "a search of a boundary's structures on the learned potential PET-MAD (40 atoms): 31 s on 16 vCPUs (Intel Xeon).", "r²SCAN relaxation of a fault, with single points of it and of the perfect crystal, in the DFT code (40 atoms): 887 s on 16 vCPUs (AMD EPYC).", "PBEsol search for the perfect crystal's volume, in the DFT code (2 atoms): 6 s on 8 vCPUs (AMD EPYC).", "PBEsol single points on r²SCAN's structures, in the DFT code (40 atoms): 153 s on 16 vCPUs (AMD EPYC).", "RPBE search for the perfect crystal's volume, in the DFT code (2 atoms): 9 s on 8 vCPUs (AMD EPYC).", "RPBE single points on r²SCAN's structures, in the DFT code (40 atoms): 135 s on 16 vCPUs (AMD EPYC).", "LDA search for the perfect crystal's volume, in the DFT code (2 atoms): 6 s on 8 vCPUs (AMD EPYC).", "LDA single points on r²SCAN's structures, in the DFT code (40 atoms): 136 s on 16 vCPUs (AMD EPYC)."]}